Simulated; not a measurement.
{"step": "Rh(Me-amd)* → Rh* + Me-amd*", "abbreviations": {"Me-amd": "N,N'-dimethylacetamidinate, C4H9N2"}, "face": "RhAl(110)", "about": "Part of a network of reactions for the thermal atomic layer deposition of RhAl on itself. The slab was cut from the crystal at rev-vdW-DF2's lattice (a = 2.990 Å), and is 6.4 Å thick, with its lowest 50% of atoms held and Al and Rh outermost. In rev-vdW-DF2 it had the lowest surface energy of 8 endings of 5 low-index faces that aren't polar, each in its smallest cell, at chemical potentials midway between those of the film's equilibria with its two neighbouring solids. In rev-vdW-DF2's tests of this slab with Cl, CO and an adatom, a finer k-mesh than the energies' moved an energy of adsorption by up to 0.04 eV (2.3%), a wider cell (where the site was the same) by 0.009 eV (0.5%), and more held layers by 0.06 eV (3.7%), where the percentages are of those energies' mean size.", "method": "Plane-wave PAW DFT in our DFT code. rev-vdW-DF2 made the structures and vibrations, from starts that learned potentials proposed, and r²SCAN+rVV10, optB88-vdW and RPBE are single points on those structures. optB88-vdW is close kin to rev-vdW-DF2, so their agreement shows little, and RPBE has no dispersion, so it binds large fragments too weakly. A star marks what is adsorbed. Each fragment is alone in its cell on a clean face, where a film that grows is crowded and rough. Energies are electronic, with no zero-point energy unless they say so. The slab is Al32Rh32, with its lowest 32 atoms held, in a cell of 1.01 nm² by 25 Å, with a dipole correction. Its k-mesh is 2×2 shifted for structures and 3×3 for energies, which are extrapolated from a Gaussian smearing of 0.2 eV. Each energy had a search for lower electronic states. rev-vdW-DF2's also tested for a magnet, and the other methods have spin only where it found one. Wavenumbers are with the slab held still, so by the reduced mass the stretch of a bond to one of its atoms is too low, by up to about half where that atom is much the lighter. Reactants and products are each at their lowest found, and apart, from runs that aren't among those timed here. Atoms count as bonded within 1.22 times the sum of their covalent radii plus 0.1 Å, and hollows of different stacking aren't told apart.", "search": "The learned potential PET-MAD began 32 scans, and refined the lowest, which it also tried at 24 other places. Another learned potential climbed from 32 copies of the lowest tops. DFT tried 2 of the lowest paths, and a lower one may exist. Moves between sites and conformers are taken to be faster than the step. One calculator jumped between all these structures, which is the likely cause of any warning on its trajectory's energy.", "known_errors": ["Against 15 barriers of small molecules on Ru, Rh, Ir and NiAl, derived from measurements (three are those of functionals that match molecular beams, one of them RPBE), the mean absolute error was 0.41 eV (46% of the mean size) in rev-vdW-DF2, 0.50 (55%) in r²SCAN+rVV10, 0.35 (39%) in optB88-vdW and 0.16 (18%) in RPBE. On average rev-vdW-DF2 put the 7 from the gas 0.56 eV (77%) too low, the 5 splittings on the surface 0.29 eV (31%) too low and the 3 recombinations 0.28 eV (22%) too high. In rev-vdW-DF2, 29 differences between them of over 0.2 eV (0.87 on average) were 58% off, and 86% had the right sign. So rev-vdW-DF2 missed our pass mark (0.2 eV and 25%, with differences under 50% off and 85% right in sign). RPBE met it. Trends between faces are barely tested. No measured case had a halogen, a precursor or a large ligand, or was on Mo or a silicide.", "In all 26 whole reactions that were checked against tabulated enthalpies (of metal halides, carbonyls and RuO₄), all four methods put the way from the gaseous precursor to the film too far uphill, by a mean 1.6 to 1.9 eV a molecule (47% to 57% of the mean size). Their spread doesn't show this error, and how it's shared among the steps is unknown.", "A random 162 steps were searched again on PET-MAD alone, about three times as hard and from another seed. In rev-vdW-DF2 its top was over 0.1 eV lower (about 14% of a typical barrier) in 24, and that much higher in 11. Only 10 of the lower ones were converged saddles that lead to the products, and those were at most 0.5 eV lower.", "As a test of the program alone, VASP made r²SCAN+rVV10 single points on the same structures for 1099 steps of smaller fragments without spin. Its barriers differed from our DFT code's by a mean 0.004 eV (0.6% of their mean size), and by at most 0.03."], "outcome": "The top is a saddle that was converged on DFT's forces, with a negative curvature along its mode. DFT relaxations from its two sides gave the structures before and after it. Those could stop at 0.05 eV/Å, so either may be a shelf and no true minimum.", "top_above_the_reactants_eV": {"rev-vdW-DF2": 0.08, "r²SCAN+rVV10": 0.06, "optB88-vdW": 0.07, "RPBE": 0.07, "range": "0.02 eV, of values near zero (0.02 eV without RPBE)"}, "reaction_energy_eV": {"rev-vdW-DF2": -0.09, "r²SCAN+rVV10": -0.06, "optB88-vdW": -0.11, "RPBE": -0.28, "range": "0.22 eV, 163% of their mean size (0.05 eV without RPBE)", "signs": "agree"}, "rates": {"about": "By transition-state theory, at kT/h over the highest in free energy of the top and the two sides, with no tunnelling, diffusion or count of equivalent paths. Where two fragments meet, a constant is per site, and is to be multiplied by both coverages. The adsorbate's atoms vibrate harmonically on a rigid slab, with imaginary modes and those under 50 cm⁻¹ raised to that, which understates the entropy of what is loosely bound.", "°C": [200, 300, 400], "forward": {"rev-vdW-DF2_zero_point_change_to_the_top_eV": -0.02, "rev-vdW-DF2_prefactor_over_the_top_at_300_°C_per_s": "4.3e+12", "log10_rate_constant_per_s": {"rev-vdW-DF2": [12.0, 12.1, 12.2], "r²SCAN+rVV10": [12.2, 12.3, 12.3], "optB88-vdW": [12.1, 12.2, 12.3], "RPBE": [12.1, 12.2, 12.3], "range": [0.2, 0.2, 0.1], "range_without_RPBE": [0.2, 0.2, 0.1]}}, "backward": {"rev-vdW-DF2_zero_point_change_to_the_top_eV": -0.03, "rev-vdW-DF2_prefactor_over_the_top_at_300_°C_per_s": "1.2e+12", "log10_rate_constant_per_s": {"rev-vdW-DF2": [10.6, 10.9, 11.1], "r²SCAN+rVV10": [11.0, 11.2, 11.4], "optB88-vdW": [10.5, 10.8, 11.0], "RPBE": [8.6, 9.3, 9.7], "range": [2.4, 1.9, 1.7], "range_without_RPBE": [0.5, 0.4, 0.4]}}}, "in_rev-vdW-DF2": {"apart": {"Rh(Me-amd)*": "Rh to 2 Al and 2 Rh; N to 1 Al; N to 1 Rh", "Rh*": "Rh to 2 Al and 2 Rh", "Me-amd*": "N to 1 Al; N to 1 Rh"}, "along_the_path": {"before": {"eV_against_the_top_on_the_structures_mesh": -0.08, "parting_Rh1–N12_Å": 2.23, "bonded": "Rh to 2 Al and 2 Rh; N to 1 Al; N to 1 Rh"}, "top": {"eV_against_the_top_on_the_structures_mesh": 0.0, "parting_Rh1–N12_Å": 2.93, "bonded": "Rh to 2 Al and 2 Rh; N to 1 Al; N to 1 Rh"}, "after": {"eV_against_the_top_on_the_structures_mesh": -0.09, "parting_Rh1–N12_Å": 3.49, "bonded": "Rh to 2 Al and 2 Rh; N to 1 Al; N to 1 Al and 1 Rh"}}, "at_the_top": {"bonds_to_the_slab_Å": {"Rh1–Al(s)": [2.32, 2.34], "Rh1–Rh(s)": [2.7, 2.73], "N6–Al(s)": [1.94], "N12–Rh(s)": [2.18]}, "own_bonds_Å": {"C2–N6": 1.46, "N6–C7": 1.33, "C7–C8": 1.51, "C7–N12": 1.34, "N12–C13": 1.47}, "bader_charge_e": -1.66, "bader_charges_e": {"Rh1": -0.98, "C2": 0.32, "N6": -1.35, "C7": 1.03, "C8": 0.01, "N12": -1.11, "C13": 0.31}, "work_function_eV": {"clean": 5.05, "with_it": 3.71}, "d_band_centre_of_the_bonded_atoms_when_clean_eV": -1.61, "largest_move_of_a_slab_atom_Å": 0.18, "wavenumbers_cm-1": "11i 69 74 100 106 119 139 160 186 194 220 230 235 274 364 432 527 557 613 811 955 1003 1024 1062 1084 1090 1119 1150 1345 1359 1372 1393 1401 1410 1417 1425 1443 1457 1499 2788 2842 2845 2924 2946 2957 2968 3025 3060", "structure_Å": "Rh1 0.00 0.00 1.59; C2 -2.81 4.85 2.85; H3 -3.72 4.84 3.48; H4 -2.93 5.68 2.13; H5 -1.93 5.07 3.47; N6 -2.65 3.61 2.09; C7 -2.68 2.44 2.73; C8 -2.85 2.39 4.23; H9 -2.45 3.30 4.69; H10 -3.92 2.32 4.49; H11 -2.33 1.53 4.66; N12 -2.59 1.30 2.02; C13 -2.84 0.04 2.73; H14 -3.64 0.13 3.49; H15 -3.16 -0.73 2.01; H16 -1.92 -0.35 3.22; Al(s) 0.86 1.39 -0.06; Al(s) -0.99 -1.29 -0.09; Rh(s) -1.84 1.21 -0.02; Rh(s) 1.67 -1.19 -0.17; Al(s) -2.66 3.70 0.15"}}, "run_times": ["a search for a fragment's poses with the learned potential PET-MAD (80 atoms): 496 s on 16 vCPUs (AMD EPYC).", "a search for a step's saddles with the learned potential PET-MAD (80 atoms): 1,053 s on 16 vCPUs (Intel Xeon).", "rev-vdW-DF2 search for a saddle and its ends in our DFT code, with the learned potential PET-MAD choosing the steps (80 atoms): 418 s on 16 vCPUs (AMD EPYC).", "rev-vdW-DF2 relaxation of a slab in our DFT code (64 atoms): 21 s on 16 vCPUs (AMD EPYC).", "rev-vdW-DF2 single point on a slab in our DFT code, with a search for lower electronic states, 3 runs (64 to 80 atoms): 12 to 206 s each on 16 vCPUs (AMD EPYC).", "r²SCAN+rVV10 single point on a slab in our DFT code, with a search for lower electronic states, 2 runs (64 to 80 atoms): 72 to 252 s each on 16 vCPUs (AMD EPYC, Intel Xeon).", "optB88-vdW single point on a slab in our DFT code, with a search for lower electronic states, 2 runs (64 to 80 atoms): 21 to 40 s each on 16 vCPUs (AMD EPYC).", "RPBE single point on a slab in our DFT code, with a search for lower electronic states, 2 runs (64 to 80 atoms): 18 to 53 s each on 16 vCPUs (AMD EPYC).", "searches for saddles and their ends with a learned potential, and not DFT (80 atoms): 33 s on one shared H100.", "rev-vdW-DF2 force constants of an adsorbate by finite differences in our DFT code, 3 runs (80 atoms): 325 to 490 s each on 16 vCPUs (AMD EPYC)."]}